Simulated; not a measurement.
{"formula": "K2SnTe2S", "space_group": "C2/m", "property": "relaxed structure and formation energy", "method": {"name": "r²SCAN+rVV10", "program": "dft"}, "notes": ["A learned potential took the relaxation's first steps, and DFT finished it. No distortion of lower symmetry was looked for, except any that an order of spins or orbitals brings, so the crystal may be unstable against one.", "The values with spin–orbit coupling rest on a further run, with no atom moved. All the others leave it out.", "The hull is built from a list of measured and predicted phases of these elements, in the same method. Most of those were relaxed by a learned potential and then loosely by DFT, which in a few left the potential's cell as it was.", "A label such as K1 counts that element's sites, in the structure's order.", "The formation energy is relative to bcc K, grey Sn, trigonal Te and orthorhombic S₈.", "Our list of phases has no other structure of this formula, so none was compared.", "Without spin–orbit coupling, a narrow gap in r²SCAN+rVV10 of a compound of Sb, Te, Hg or Tl can be too wide as well as too narrow."], "structure": {"cell": {"a": 14.539, "b": 7.586, "c": 9.538, "beta": 121.13}, "sites": [["K", "4i", 0.1073, 0, 0.3925], ["K", "4i", 0.3741, 0, 0.2315], ["Sn", "4i", 0.3614, 0, 0.8022], ["Te", "4g", 0, 0.2308, 0], ["Te", "4i", 0.1768, 0, 0.8036], ["S", "4i", 0.3607, 0, 0.5539]], "relaxed_in": "r²SCAN+rVV10", "before_relaxation": {"source": "a calculated one, made by putting other elements into a structure from the Materials Project or the Crystallography Open Database and relaxing it with the learned potential PET-OMat", "space_group": "C2/m", "cell": {"a": 14.865, "b": 7.68, "c": 9.922, "beta": 121.74}, "sites": [["K", "4i", 0.1101, 0, 0.3993], ["K", "4i", 0.3678, 0, 0.2295], ["Sn", "4i", 0.3646, 0, 0.8047], ["Te", "4g", 0, 0.2271, 0], ["Te", "4i", 0.1798, 0, 0.8009], ["S", "4i", 0.3643, 0, 0.5645]]}}, "values": {"formation_energy_eV_per_atom": -0.857, "energy_above_hull_meV_per_atom": 69, "cohesive_energy_eV_per_atom": 3.09, "band_gap_eV": 0.98, "gap_is_direct": false, "least_direct_gap_eV": 1.04, "density_g_per_cm3": 3.57, "volume_Å3_per_atom": 37.52, "magnetic_order": "none", "formation_energy_with_spin_orbit_eV_per_atom": -0.854, "band_gap_with_spin_orbit_eV": 0.91, "least_direct_gap_with_spin_orbit_eV": 0.98, "dimensions_of_bonding": 3, "is_polar": false, "nearest_neighbours_Å": {"Sn–S": 2.36, "Sn–Te": 2.69, "K–S": 3.17}, "neighbours": {"K1": "3 S (1 at 3.17 and 2 at 3.82 Å), 4 Te (1 at 3.51, 1 at 3.55 and 2 at 3.67 Å) and 1 Sn at 3.74 Å", "K2": "2 S at 3.18 and 3.30 Å, 5 Te (1 at 3.57, 2 at 3.85 and 2 at 4.07 Å) and 2 Sn at 4.00 and 4.02 Å", "Sn": "1 S at 2.36 Å and 3 Te (1 at 2.69 and 2 at 2.80 Å) [SnSTe₃ tetrahedron, angles 94 to 121°]", "Te1": "2 Sn at 2.80 Å (86° apart) and 4 K (2 at 3.67 and 2 at 4.07 Å)", "Te2": "1 Sn at 2.69 Å and 5 K at 3.51 to 3.85 Å", "S": "1 Sn at 2.36 Å and 5 K (3 at 3.17 to 3.30 and 2 at 3.82 Å)"}, "shortest_distances_of_other_pairs_Å": {"Sn–Sn": 3.84}, "lowest_mixture_of_other_formulas": [{"formula": "K2SnTe3", "space_group": "Cmce", "share_of_atoms": 0.667, "formation_energy_eV_per_atom": -0.839, "structure_is_from": "the Materials Project"}, {"formula": "K2SnS3", "space_group": "P-1", "share_of_atoms": 0.333, "formation_energy_eV_per_atom": -1.102, "structure_is_from": "the Materials Project"}], "energy_above_that_mixture_meV_per_atom": 69}, "notes_on_the_results": {"notes": ["Through its 3 Te and 1 S, Sn shares an edge with 1 Sn. That count leaves out K.", "No moments survive from a start with parallel spins.", "The band gap is indirect, from Γ to a point near k = (0.74, 0, −0.35). The least direct gap lies at a point near k = (0.31, 0, −0.09). Here k is in the reciprocal axes of the conventional cell."], "on_the_method": {"known_error": "On compounds with a large volume per atom in our tests, it missed measured formation enthalpies by 0.06 eV per atom and volumes by 1.7% on average. Its competing phases and elements may have used any of our builds. Put on one zero, their energies agreed within 0.13 meV per atom in nine of ten, but about one magnetic run in fifty ended in another state."}}, "run_times": {"relaxation_and_ground_state": ["The learned potential PET-MAD, first guess at the structure, which DFT may not use (12 atoms): 16 s on 4 vCPUs (AMD EPYC).", "r²SCAN+rVV10 single point, 2 runs (12 atoms): 18 s (30 k-points) and 25 s (3×3×3 k-mesh, spin-polarised) on 4 vCPUs (Intel Xeon).", "r²SCAN+rVV10 relaxation, 2 runs (12 atoms): 14 s (96 k-points, 2 steps) and 20 s (45 k-points, 8 steps) on 16 vCPUs (Intel Xeon).", "r²SCAN+rVV10 single point with band energies, 4 runs (12 atoms, 60 k-points): from 10 s (bands at 20 k-points) to 25 s (bands at 106 k-points) on 16 vCPUs (Intel Xeon), summing to 68 s.", "r²SCAN+rVV10+SOC single point with band energies (12 atoms, 30 k-points, bands at 11 k-points): 21 s on 16 vCPUs (Intel Xeon).", "Together these used 37 vCPU-minutes."]}}